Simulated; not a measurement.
{"series": "dissociative adsorption, as the face changes (reaction: H₂S(g) → SH* + H*; crystal: Ge; cover of the other sites: none)", "what_changes": "the face", "about": "These values are gathered from the members' own records, and the series may have further members that aren't given here. A pair of members is compared in the methods that have both. The methods disagree on it if two put it in opposite orders, each by more than any stated margin, and it's otherwise too close to tell if one is within that margin. Signs are counted likewise. A percentage is null where the mean size is within the margin. Agreement between methods doesn't show that they're right.", "quantities": [{"quantity": "the barrier from the lowest earlier minimum on the surface to the saddle, in eV", "methods_and_checks": ["Plane-wave PAW DFT on slabs in the DFT code, with no zero-point terms. A learned potential proposed the structures, r²SCAN+rVV10 converged them, and any other method is a single point on those. This sort of step missed our check against measurements. Against 3 measured activation energies of hydrides' and HCl's sticking on Si(001) and Ge(001), with zero-point terms added and the lowest of our mechanisms for each, r²SCAN+rVV10 was off by 0.33 eV on average (98% of their mean size), and too low in each. On the same structures the error was 0.26 eV (77%) in HSE06-D3(BJ), 0.21 eV (62%) in rev-vdW-DF2, 0.19 eV (57%) in RPBE. An apparent activation energy of sticking is only a rough measure of the saddle's energy from the gas. RPBE has no dispersion term, so can put a state that dispersion binds, as it does a large adsorbed molecule, far too high. The methods' agreement is therefore also counted without it."], "members": [{"member": "(001)-2×1, at the two atoms of one dimer (bare Ge and bare Ge)", "r²SCAN+rVV10": 0.32, "HSE06-D3(BJ)": 0.42, "rev-vdW-DF2": 0.38, "RPBE": 0.38}, {"member": "(111)-2×2 with adatoms, at an adatom and the nearest rest atom (bare Ge and bare Ge)", "r²SCAN+rVV10": 0.2, "HSE06-D3(BJ)": 0.27, "rev-vdW-DF2": 0.25, "RPBE": 0.25}], "agreement": {"margin": 0.03, "all methods but RPBE": {"on_each_member's_sign": {"agree": 2, "disagree": 0}, "on_each_pair's_order": {"agree": 1, "disagree": 0}}, "all methods": {"on_each_member's_sign": {"agree": 2, "disagree": 0}, "on_each_pair's_order": {"agree": 1, "disagree": 0}}, "HSE06-D3(BJ) against r²SCAN+rVV10": {"on_each_member's_sign": {"agree": 2, "disagree": 0}, "on_each_pair's_order": {"agree": 1, "disagree": 0}, "mean_difference": 0.085, "mean_absolute_difference_as_percent_of_the_mean_size": 32.7, "mean_absolute_difference_in_changes_between_members_as_percent_of_their_mean_size": 25.0}, "rev-vdW-DF2 against r²SCAN+rVV10": {"on_each_member's_sign": {"agree": 2, "disagree": 0}, "on_each_pair's_order": {"agree": 1, "disagree": 0}, "mean_difference": 0.055, "mean_absolute_difference_as_percent_of_the_mean_size": 21.2, "mean_absolute_difference_in_changes_between_members_as_percent_of_their_mean_size": 8.3}, "RPBE against r²SCAN+rVV10": {"on_each_member's_sign": {"agree": 2, "disagree": 0}, "on_each_pair's_order": {"agree": 1, "disagree": 0}, "mean_difference": 0.055, "mean_absolute_difference_as_percent_of_the_mean_size": 21.2, "mean_absolute_difference_in_changes_between_members_as_percent_of_their_mean_size": 8.3}}}, {"quantity": "the largest rise on the whole way from the reactants to the products, any desorption included, in eV", "methods_and_checks": ["Plane-wave PAW DFT on slabs in the DFT code, with no zero-point terms. A learned potential proposed the structures, r²SCAN+rVV10 converged them, and any other method is a single point on those. This sort of step missed our check against measurements. Against 3 measured activation energies of hydrides' and HCl's sticking on Si(001) and Ge(001), with zero-point terms added and the lowest of our mechanisms for each, r²SCAN+rVV10 was off by 0.33 eV on average (98% of their mean size), and too low in each. On the same structures the error was 0.26 eV (77%) in HSE06-D3(BJ), 0.21 eV (62%) in rev-vdW-DF2, 0.19 eV (57%) in RPBE. An apparent activation energy of sticking is only a rough measure of the saddle's energy from the gas. RPBE has no dispersion term, so can put a state that dispersion binds, as it does a large adsorbed molecule, far too high. The methods' agreement is therefore also counted without it."], "members": [{"member": "(001)-2×1, at the two atoms of one dimer (bare Ge and bare Ge)", "r²SCAN+rVV10": 0.32, "HSE06-D3(BJ)": 0.42, "rev-vdW-DF2": 0.38, "RPBE": 0.38}, {"member": "(111)-2×2 with adatoms, at an adatom and the nearest rest atom (bare Ge and bare Ge)", "r²SCAN+rVV10": 0.2, "HSE06-D3(BJ)": 0.27, "rev-vdW-DF2": 0.25, "RPBE": 0.34}], "agreement": {"margin": 0.03, "all methods but RPBE": {"on_each_member's_sign": {"agree": 2, "disagree": 0}, "on_each_pair's_order": {"agree": 1, "disagree": 0}}, "all methods": {"on_each_member's_sign": {"agree": 2, "disagree": 0}, "on_each_pair's_order": {"agree": 1, "disagree": 0}}, "HSE06-D3(BJ) against r²SCAN+rVV10": {"on_each_member's_sign": {"agree": 2, "disagree": 0}, "on_each_pair's_order": {"agree": 1, "disagree": 0}, "mean_difference": 0.085, "mean_absolute_difference_as_percent_of_the_mean_size": 32.7, "mean_absolute_difference_in_changes_between_members_as_percent_of_their_mean_size": 25.0}, "rev-vdW-DF2 against r²SCAN+rVV10": {"on_each_member's_sign": {"agree": 2, "disagree": 0}, "on_each_pair's_order": {"agree": 1, "disagree": 0}, "mean_difference": 0.055, "mean_absolute_difference_as_percent_of_the_mean_size": 21.2, "mean_absolute_difference_in_changes_between_members_as_percent_of_their_mean_size": 8.3}, "RPBE against r²SCAN+rVV10": {"on_each_member's_sign": {"agree": 2, "disagree": 0}, "on_each_pair's_order": {"agree": 1, "disagree": 0}, "mean_difference": 0.1, "mean_absolute_difference_as_percent_of_the_mean_size": 38.5, "mean_absolute_difference_in_changes_between_members_as_percent_of_their_mean_size": 66.7}}}, {"quantity": "the saddle's energy from the gas, in eV", "methods_and_checks": ["Plane-wave PAW DFT on slabs in the DFT code, with no zero-point terms. A learned potential proposed the structures, r²SCAN+rVV10 converged them, and any other method is a single point on those. This sort of step missed our check against measurements. Against 3 measured activation energies of hydrides' and HCl's sticking on Si(001) and Ge(001), with zero-point terms added and the lowest of our mechanisms for each, r²SCAN+rVV10 was off by 0.33 eV on average (98% of their mean size), and too low in each. On the same structures the error was 0.26 eV (77%) in HSE06-D3(BJ), 0.21 eV (62%) in rev-vdW-DF2, 0.19 eV (57%) in RPBE. An apparent activation energy of sticking is only a rough measure of the saddle's energy from the gas. RPBE has no dispersion term, so can put a state that dispersion binds, as it does a large adsorbed molecule, far too high. The methods' agreement is therefore also counted without it."], "members": [{"member": "(001)-2×1, at the two atoms of one dimer (bare Ge and bare Ge)", "r²SCAN+rVV10": -0.47, "HSE06-D3(BJ)": -0.41, "rev-vdW-DF2": -0.29, "RPBE": 0.12}, {"member": "(111)-2×2 with adatoms, at an adatom and the nearest rest atom (bare Ge and bare Ge)", "r²SCAN+rVV10": -0.11, "HSE06-D3(BJ)": -0.12, "rev-vdW-DF2": -0.03, "RPBE": 0.34}], "agreement": {"margin": 0.03, "all methods but RPBE": {"on_each_member's_sign": {"agree": 1, "disagree": 0, "too_close_to_tell": 1}, "on_each_pair's_order": {"agree": 1, "disagree": 0}}, "all methods": {"on_each_member's_sign": {"agree": 0, "disagree": 2}, "on_each_pair's_order": {"agree": 1, "disagree": 0}}, "HSE06-D3(BJ) against r²SCAN+rVV10": {"on_each_member's_sign": {"agree": 2, "disagree": 0}, "on_each_pair's_order": {"agree": 1, "disagree": 0}, "mean_difference": 0.025, "mean_absolute_difference_as_percent_of_the_mean_size": 12.1, "mean_absolute_difference_in_changes_between_members_as_percent_of_their_mean_size": 19.4}, "rev-vdW-DF2 against r²SCAN+rVV10": {"on_each_member's_sign": {"agree": 1, "disagree": 0, "too_close_to_tell": 1}, "on_each_pair's_order": {"agree": 1, "disagree": 0}, "mean_difference": 0.13, "mean_absolute_difference_as_percent_of_the_mean_size": 44.8, "mean_absolute_difference_in_changes_between_members_as_percent_of_their_mean_size": 27.8}, "RPBE against r²SCAN+rVV10": {"on_each_member's_sign": {"agree": 0, "disagree": 2}, "on_each_pair's_order": {"agree": 1, "disagree": 0}, "mean_difference": 0.52, "mean_absolute_difference_as_percent_of_the_mean_size": 179.3, "mean_absolute_difference_in_changes_between_members_as_percent_of_their_mean_size": 38.9}}}, {"quantity": "the adsorption energy, in eV", "methods_and_checks": ["Plane-wave PAW DFT on slabs in the DFT code, with no zero-point terms. A learned potential proposed the structures, r²SCAN+rVV10 converged them, and any other method is a single point on those. This sort of step missed our check against measurements. Against 3 measured activation energies of hydrides' and HCl's sticking on Si(001) and Ge(001), with zero-point terms added and the lowest of our mechanisms for each, r²SCAN+rVV10 was off by 0.33 eV on average (98% of their mean size), and too low in each. On the same structures the error was 0.26 eV (77%) in HSE06-D3(BJ), 0.21 eV (62%) in rev-vdW-DF2, 0.19 eV (57%) in RPBE. An apparent activation energy of sticking is only a rough measure of the saddle's energy from the gas. RPBE has no dispersion term, so can put a state that dispersion binds, as it does a large adsorbed molecule, far too high. The methods' agreement is therefore also counted without it."], "members": [{"member": "(001)-2×1, at the two atoms of one dimer (bare Ge and bare Ge)", "r²SCAN+rVV10": -0.79, "HSE06-D3(BJ)": -0.83, "rev-vdW-DF2": -0.66, "RPBE": -0.26}, {"member": "(111)-2×2 with adatoms, at an adatom and the nearest rest atom (bare Ge and bare Ge)", "r²SCAN+rVV10": -0.31, "HSE06-D3(BJ)": -0.38, "rev-vdW-DF2": -0.27, "RPBE": 0.09}], "agreement": {"margin": 0.03, "all methods but RPBE": {"on_each_member's_sign": {"agree": 2, "disagree": 0}, "on_each_pair's_order": {"agree": 1, "disagree": 0}}, "all methods": {"on_each_member's_sign": {"agree": 1, "disagree": 1}, "on_each_pair's_order": {"agree": 1, "disagree": 0}}, "HSE06-D3(BJ) against r²SCAN+rVV10": {"on_each_member's_sign": {"agree": 2, "disagree": 0}, "on_each_pair's_order": {"agree": 1, "disagree": 0}, "mean_difference": -0.055, "mean_absolute_difference_as_percent_of_the_mean_size": 10.0, "mean_absolute_difference_in_changes_between_members_as_percent_of_their_mean_size": 6.3}, "rev-vdW-DF2 against r²SCAN+rVV10": {"on_each_member's_sign": {"agree": 2, "disagree": 0}, "on_each_pair's_order": {"agree": 1, "disagree": 0}, "mean_difference": 0.085, "mean_absolute_difference_as_percent_of_the_mean_size": 15.5, "mean_absolute_difference_in_changes_between_members_as_percent_of_their_mean_size": 18.8}, "RPBE against r²SCAN+rVV10": {"on_each_member's_sign": {"agree": 1, "disagree": 1}, "on_each_pair's_order": {"agree": 1, "disagree": 0}, "mean_difference": 0.465, "mean_absolute_difference_as_percent_of_the_mean_size": 84.5, "mean_absolute_difference_in_changes_between_members_as_percent_of_their_mean_size": 27.1}}}, {"quantity": "the reaction energy, in eV", "methods_and_checks": ["Plane-wave PAW DFT on slabs in the DFT code, with no zero-point terms. A learned potential proposed the structures, r²SCAN+rVV10 converged them, and any other method is a single point on those. This sort of step missed our check against measurements. Against 3 measured activation energies of hydrides' and HCl's sticking on Si(001) and Ge(001), with zero-point terms added and the lowest of our mechanisms for each, r²SCAN+rVV10 was off by 0.33 eV on average (98% of their mean size), and too low in each. On the same structures the error was 0.26 eV (77%) in HSE06-D3(BJ), 0.21 eV (62%) in rev-vdW-DF2, 0.19 eV (57%) in RPBE. An apparent activation energy of sticking is only a rough measure of the saddle's energy from the gas. RPBE has no dispersion term, so can put a state that dispersion binds, as it does a large adsorbed molecule, far too high. The methods' agreement is therefore also counted without it."], "members": [{"member": "(001)-2×1, at the two atoms of one dimer (bare Ge and bare Ge)", "r²SCAN+rVV10": -1.73, "HSE06-D3(BJ)": -1.73, "rev-vdW-DF2": -1.37, "RPBE": -1.02}, {"member": "(111)-2×2 with adatoms, at an adatom and the nearest rest atom (bare Ge and bare Ge)", "r²SCAN+rVV10": -1.17, "HSE06-D3(BJ)": -1.24, "rev-vdW-DF2": -0.84, "RPBE": -0.66}], "agreement": {"margin": 0.03, "all methods but RPBE": {"on_each_member's_sign": {"agree": 2, "disagree": 0}, "on_each_pair's_order": {"agree": 1, "disagree": 0}}, "all methods": {"on_each_member's_sign": {"agree": 2, "disagree": 0}, "on_each_pair's_order": {"agree": 1, "disagree": 0}}, "HSE06-D3(BJ) against r²SCAN+rVV10": {"on_each_member's_sign": {"agree": 2, "disagree": 0}, "on_each_pair's_order": {"agree": 1, "disagree": 0}, "mean_difference": -0.035, "mean_absolute_difference_as_percent_of_the_mean_size": 2.4, "mean_absolute_difference_in_changes_between_members_as_percent_of_their_mean_size": 12.5}, "rev-vdW-DF2 against r²SCAN+rVV10": {"on_each_member's_sign": {"agree": 2, "disagree": 0}, "on_each_pair's_order": {"agree": 1, "disagree": 0}, "mean_difference": 0.345, "mean_absolute_difference_as_percent_of_the_mean_size": 23.8, "mean_absolute_difference_in_changes_between_members_as_percent_of_their_mean_size": 5.4}, "RPBE against r²SCAN+rVV10": {"on_each_member's_sign": {"agree": 2, "disagree": 0}, "on_each_pair's_order": {"agree": 1, "disagree": 0}, "mean_difference": 0.61, "mean_absolute_difference_as_percent_of_the_mean_size": 42.1, "mean_absolute_difference_in_changes_between_members_as_percent_of_their_mean_size": 35.7}}}]}